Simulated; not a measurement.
{"formula": "CuGaTe2", "space_group": "I-42d", "property": "relaxed structure and ground state", "method": {"name": "r²SCAN+D3", "program": "dft", "in_general": "The crystal is relaxed with density functional theory in a plane-wave PAW code, using r²SCAN+D3, with spin. That is r²SCAN, a meta-GGA functional, with the D3(BJ) correction for dispersion forces. DFT starts from a learned potential's guess (PET-MAD or PET-OMat) where that lies near the starting structure, and from the starting structure too where the guess goes far. A few collinear magnetic orders are tried wherever a moment survives, and the relaxation keeps the starting symmetry unless such an order lowers it. All this is at 0 K, for perfectly ordered crystals, without zero-point energy, spin–orbit coupling or a Hubbard U. D3 adds an attraction between pairs of atoms, whose strength goes by their elements and their numbers of neighbours. It is used with Becke–Johnson damping and without its three-body term. D4 has one, but its pair terms differ too, since they depend on charges and have other fitted numbers. In the binding between layers, chains or molecules, that difference outweighed the triples in about half of 38 crystals that we compared. For some elements the pairs' strength can change abruptly with the number of neighbours, which put steps of up to 75 meV per atom in the energies of their measured crystals as we scaled the cells. Such steps turned up with Cr, Mn, Fe, Co, Ni, Ge, Mo, Tc, Ru, Pd, In, Sn, W, Re, Tl and Pb, though seldom with some of them.", "caveats": ["Spin–orbit coupling, which is left out, may narrow this gap. In our tests on 257 tellurides, pooled over methods from PBE and r²SCAN to hybrids and G₀W₀, it took 0.2 eV off the gap in the median, and up to 0.6."]}, "structure": {"cell": {"a": 5.995, "c": 11.945}, "sites": [["Cu", "4a", 0, 0, 0], ["Ga", "4b", 0, 0, 0.5], ["Te", "8d", 0.2385, 0.25, 0.125]], "relaxed_in": "r²SCAN+D3", "starting_structure": "a calculated one from the Materials Project", "before_relaxation": {"space_group": "I-42d", "cell": {"a": 6.025, "c": 12.025}, "sites": [["Cu", "4a", 0, 0, 0], ["Ga", "4b", 0, 0, 0.5], ["Te", "8d", 0.2386, 0.25, 0.125]]}}, "values": {"volume_Å3_per_atom": 26.83, "density_g_per_cm3": 6.01, "formation_energy_eV_per_atom": -0.314, "band_gap_eV": 0.81, "least_direct_gap_eV": 0.81, "magnetic_order": "none"}, "measured": ["Measured at an unlisted temperature: a = 5.994 Å and c = 11.910 Å (Hahn et al., Zeitschrift für anorganische und allgemeine Chemie 271, 153, 1953; COD 1542204). The relaxed volume is 0.3% larger. Only the cell is compared, since that entry's coordinates are uncertain."], "notes_on_the_results": {"notes": ["Relaxed CuGaTe₂: space group I-42d, 8 atoms in the primitive cell, 26.83 Å³ per atom, 6.01 g/cm³", "Neighbours: Cu has 4 Te at 2.55 Å [CuTe₄ tetrahedron]. Ga has 4 Te at 2.63 Å [GaTe₄ tetrahedron]. Te has 2 Cu at 2.55 Å and 2 Ga at 2.63 Å.", "Formation energy: −0.314 eV per atom, from fcc Cu (space group Fm-3m), α-Ga (space group Cmce) and trigonal Te (space group P3_121).", "Magnetism: no moments survive from a start with parallel spins.", "Band gap (r²SCAN+D3): 0.81 eV, direct, at Γ. Spin–orbit coupling, which is left out, may narrow this gap. In our tests on 257 tellurides, pooled over methods from PBE and r²SCAN to hybrids and G₀W₀, it took 0.2 eV off the gap in the median, and up to 0.6."]}, "run_times": {"this_calculation": ["r²SCAN+D3 single point, 3 runs (8 atoms): from 11 s (200 k-points) to 32 s (75 k-points, spin-polarised) on 4 vCPUs (AMD EPYC), summing to 56 s.", "r²SCAN+D3 relaxation (8 atoms, 5×5×5 k-mesh, 6 steps): 55 s on 4 vCPUs (AMD EPYC).", "r²SCAN+D3 single point with band energies, 2 runs (8 atoms, 147 k-points): 11 s (bands at 3 k-points) and 27 s (bands at 70 k-points) on 4 vCPUs (AMD EPYC).", "s-dftd3, D3 dispersion energies at several volumes (8 atoms): 1 s on 4 vCPUs (Intel Xeon).", "Together these used 10 vCPU-minutes."]}}